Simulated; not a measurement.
{"formula": "CaIr2Ge2", "space_group": "I4/mmm", "property": "relaxed structure and formation energy", "method": {"name": "r²SCAN", "program": "our DFT code", "known_error": "On alloys and other crystals with few anions or none in our tests, it missed measured formation enthalpies by 0.05 eV per atom and volumes by 1.5% on average."}, "notes": ["A learned potential took the relaxation's first steps, and DFT finished it. No distortion of lower symmetry was looked for, except any that an order of spins or orbitals brings, so the crystal may be unstable against one.", "The values with spin–orbit coupling rest on a further run, with no atom moved. All the others leave it out. In our tests on six compounds, our DFT code and VASP differed by 0.01 eV per atom on average in the coupling's effect on the formation energy.", "The hull is built from a list of measured and predicted phases of these elements, in the same method. Most of those were relaxed by a learned potential and then loosely by DFT, which in a few left the potential's cell as it was.", "In our tests the cohesive energies of 22 transition metals missed by 0.4 eV per atom on average, and a compound carries its elements' errors in proportion.", "The states at the Fermi level are averaged over about 0.1 eV.", "The formation energy is relative to fcc Ca, fcc Ir and diamond Ge.", "Our list of phases has no other structure of this formula, so none was compared."], "values": {"formation_energy_eV_per_atom": -0.736, "energy_above_hull_meV_per_atom": 0, "cohesive_energy_eV_per_atom": 5.55, "band_gap_eV": 0.0, "states_at_fermi_level_per_eV_per_atom": 0.25, "unenhanced_sommerfeld_coefficient_mJ_per_K2_per_mol_of_atoms": 0.58, "density_g_per_cm3": 10.56, "volume_Å3_per_atom": 17.92, "magnetic_order": "none", "formation_energy_with_spin_orbit_eV_per_atom": -0.714, "band_gap_with_spin_orbit_eV": 0.0, "states_at_fermi_level_with_spin_orbit_per_eV_per_atom": 0.25, "dimensions_of_bonding": 3, "is_polar": false, "nearest_neighbours_Å": {"Ir–Ge": 2.45, "Ca–Ge": 3.21}, "neighbours": {"Ca": "8 Ge at 3.21 Å and 8 Ir at 3.32 Å", "Ir": "4 Ge at 2.45 Å, 4 Ir at 2.94 Å and 4 Ca at 3.32 Å", "Ge": "4 Ir at 2.45 Å, 1 Ge at 2.59 Å and 4 Ca at 3.21 Å"}, "lowest_mixture_of_other_formulas": [{"formula": "Ca3Ir4Ge4", "space_group": "I-43m", "share_of_atoms": 0.733, "formation_energy_eV_per_atom": -0.747, "structure_is_from": "the Materials Project"}, {"formula": "IrGe", "space_group": "Pnma", "share_of_atoms": 0.267, "formation_energy_eV_per_atom": -0.335, "structure_is_from": "the Materials Project"}], "energy_above_that_mixture_meV_per_atom": -99}, "structure": {"cell": {"a": 4.16, "c": 10.357}, "sites": [["Ca", "2a", 0, 0, 0], ["Ir", "4d", 0, 0.5, 0.25], ["Ge", "4e", 0, 0, 0.375]], "relaxed_in": "r²SCAN", "before_relaxation": {"source": "a calculated one from the Materials Project", "space_group": "I4/mmm", "cell": {"a": 4.167, "c": 10.36}, "sites": [["Ca", "2a", 0, 0, 0], ["Ir", "4d", 0, 0.5, 0.25], ["Ge", "4e", 0, 0, 0.3749]]}}, "notes_on_the_results": {"notes": ["The relaxed crystal is itself among the listed phases, one from the Materials Project, and the Materials Project or the COD lists a sample in its space group.", "No lower state came from starting with parallel spins."]}, "run_times": {"relaxation_and_ground_state": ["Our DFT code, r²SCAN single point, 5 runs (5 atoms): from 5 s (400 k-points, light settings) to 15 s (128 k-points, spin-polarised) on 4 vCPUs, summing to 52 s.", "Our DFT code, r²SCAN relaxation (5 atoms, 400 k-points, 4 steps): 23 s on 4 vCPUs (Intel Xeon).", "Our DFT code, r²SCAN single point with band energies (5 atoms, 512 k-points, bands at 210 k-points): 14 s on 4 vCPUs (Intel Xeon).", "Our DFT code, r²SCAN single point with density of states (5 atoms, 243 k-points, 1,944-point k-mesh for the density of states): 21 s on 4 vCPUs (Intel Xeon).", "Our DFT code, r²SCAN+SOC single point with density of states (5 atoms, 243 k-points, 1,944-point k-mesh for the density of states): 18 s on 16 vCPUs (AMD EPYC).", "Together these used 12 vCPU-minutes."]}}